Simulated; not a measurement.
{"conductor": "Ru (hcp)", "boundary": "(10-11)[1-210] symmetric tilt boundary", "disorientation_deg": 58, "guest": "Mo", "series": ["The resistance that guests add to the (10-11)[1-210] symmetric tilt boundary of Ru (hcp)", "The resistance that Mo adds to conductors' grain boundaries"], "method": "Landauer transmission at zero bias between two semi-infinite perfect crystals, from plane-wave PAW DFT in our DFT code, in r²SCAN, PBEsol and LAK (the meta-GGA of Lebeda, Aschebrock and Kümmel), all on one structure. The junction's potential comes from a slab of 46 atoms, with about 15 Å or more of each crystal, k-points that span 38 Å or more, a Gaussian smearing of 0.1 eV and no search for lower electronic states. Each crystal's potential comes from a bulk run of its own. The plane waves fade out smoothly around 450 eV in r²SCAN, 360 eV in PBEsol and 570 eV in LAK. The conductance per area, G, is averaged over the electrons' energies at 300 K, with the atoms at rest, and is summed over 1,844 inequivalent k-points in r²SCAN, which the program refined. With G₁ and G₂ the perfect crystals' ballistic conductances, the specific resistance is 1/G − (1/G₁ + 1/G₂)/2, a formula that takes the arriving electrons' directions to be randomised. 1 fΩ m² is 10⁻¹⁵ Ω m². Those sizes and methods are of the cell with 7.6 guests per nm². The clean boundary has the same cutoffs, in its own repeat.", "structure_found_by": "The clean boundary is flat, ordered and at 0 K. 1,969 trials on interatomic potentials, ranked by the learned potential PET-MAD, proposed its forms. r²SCAN relaxed the best in a periodic bicrystal, whose boundaries are about 14 Å apart, and this is the lowest that ended soundly, or the simplest that ties with it. It was then set between two perfect crystals at r²SCAN's lattice, which were held at the offset of that bicrystal's grains, and r²SCAN relaxed the 19 Å between them again, in a slab with about 7 Å or more of each. At 1.52 guests per nm², a learned potential proposed the guest's sites, r²SCAN relaxed 4 of them, and the lowest sound one was taken. Each denser cell starts from that site in a smaller repeat, with no new search, so it needn't be the lowest form at its coverage, and whether it would form wasn't calculated. Every cell was relaxed as a bicrystal with guests at one of its two boundaries, whose grains could part and slide, and then between perfect crystals as the clean one was. The guests are an ordered array, and not a random one. The dilute guest had no moment over 0.1 μB, so no cell has spin.", "tests": "On 15 ordered grain boundaries in 11 conductors, 25 Å of each crystal in the slab changed the resistance by at most 0.5%. Relaxing a region about 10 Å thicker around each of those boundaries changed its resistance by at most 2%. As a second code, SIESTA with TBtrans repeated 200 of our smaller ordered boundaries in PBEsol, on the same structures and by the same formula. Of those, 95 had a guest, and 183 were drawn at random. It gave no result on 2 more. Our DFT code's whole resistance differed from SIESTA's by a median 1.3%, and by at most 20%. In seven null tests, in which the guest was the host's own atom in a shaken supercell, the resistance came within 1.5% of the clean boundary's, and our margin for a real change is twice that. Without the refined run, what the guests add in the main method moved by a median 0.2% of the clean boundary's resistance, and by at most 3%, in 51 cells of 19 cases. A null test at copper's coherent twin was then 3.6% off, so without that run the margin is 7% at a boundary that reflects under a tenth.", "lab_check": "We found no usable measurement of what a known amount of an impurity adds to a boundary's resistance. On elemental metals' clean boundaries this method missed its lab check, as in earlier studies, since real polycrystals resisted up to several times as much.", "the_dilute_site": {"about": "In r²SCAN, PBEsol and RPBE, on r²SCAN's structures, scaled to each method's lattice, at a fixed length and at 0 K. A negative energy favours the boundary over the guest's lowest site in the bulk. In 20 tests, twice the area moved such an energy by about 0.04 eV on average (3 to 6% of the mean size), and by 0.2 eV at most. The lab check above isn't of these energies.", "sort": "in place of Ru", "distance_from_the_boundary's_plane_A": 0.0, "segregation_energy_eV": {"r²SCAN": -0.23, "PBEsol": -0.24, "RPBE": -0.21}}, "by_coverage": [{"guests_per_nm2": 1.52, "guests'_spacing_along_their_rows_and_between_those_A": [8.3, 7.9], "doubts": ["Some of these results are doubtful; see the notes after them."], "results": {"r²SCAN": {"specific_resistance_fOhm_m2": 0.317, "conductance_per_fOhm_m2": 1.072, "perfect_crystal's_ballistic_conductance_per_fOhm_m2": 1.62, "percent_of_channels_reflected": 34.0, "program's_estimate_of_the_k_sum's_error_in_the_conductance_percent": 0.8}, "PBEsol": {"specific_resistance_fOhm_m2": 0.314, "conductance_per_fOhm_m2": 1.072, "perfect_crystal's_ballistic_conductance_per_fOhm_m2": 1.62, "percent_of_channels_reflected": 33.7, "program's_estimate_of_the_k_sum's_error_in_the_conductance_percent": 0.7}, "LAK": {"specific_resistance_fOhm_m2": 0.322, "conductance_per_fOhm_m2": 1.068, "perfect_crystal's_ballistic_conductance_per_fOhm_m2": 1.63, "percent_of_channels_reflected": 34.4, "program's_estimate_of_the_k_sum's_error_in_the_conductance_percent": 0.8}}, "clean_boundary's_specific_resistance_fOhm_m2": {"r²SCAN": 0.284, "PBEsol": 0.284, "LAK": 0.288}, "added_resistance_fOhm_m2": {"r²SCAN": 0.033, "PBEsol": 0.031, "LAK": 0.034}, "added_as_percent_of_the_clean": {"r²SCAN": 11, "PBEsol": 11, "LAK": 12}, "agreement": "All 3 methods with a value have it raise the resistance, by 11% to 12%.", "in_r²SCAN": {"guest's_neighbours_within_1.25_times_its_shortest_bonds_A": {"Ru": [2.62, 2.62, 2.63, 2.71, 2.71, 2.74, 2.74, 2.74, 2.74, 2.89, 2.89, 2.89, 2.89]}, "widening_over_the_clean_boundary_A": 0.02, "grains'_slide_from_the_start_A": 0.0, "largest_change_in_a_distance_under_3.5_A_from_the_start_A": 0.0, "guest's_Bader_charge_e": 0.85}, "notes_on_the_results": {"doubts": ["In r²SCAN and PBEsol and LAK this cell or the clean one lacks the second, refined self-consistent run, so their difference is less sure."]}}, {"guests_per_nm2": 2.53, "guests'_spacing_along_their_rows_and_between_those_A": [6.3, 6.2], "doubts": ["Some of these results are doubtful; see the notes after them."], "results": {"r²SCAN": {"specific_resistance_fOhm_m2": 0.343, "conductance_per_fOhm_m2": 1.043, "perfect_crystal's_ballistic_conductance_per_fOhm_m2": 1.62, "percent_of_channels_reflected": 35.8, "program's_estimate_of_the_k_sum's_error_in_the_conductance_percent": 0.7}, "PBEsol": {"specific_resistance_fOhm_m2": 0.339, "conductance_per_fOhm_m2": 1.044, "perfect_crystal's_ballistic_conductance_per_fOhm_m2": 1.62, "percent_of_channels_reflected": 35.4, "program's_estimate_of_the_k_sum's_error_in_the_conductance_percent": 0.6}, "LAK": {"specific_resistance_fOhm_m2": 0.351, "conductance_per_fOhm_m2": 1.037, "perfect_crystal's_ballistic_conductance_per_fOhm_m2": 1.63, "percent_of_channels_reflected": 36.4, "program's_estimate_of_the_k_sum's_error_in_the_conductance_percent": 0.7}}, "clean_boundary's_specific_resistance_fOhm_m2": {"r²SCAN": 0.284, "PBEsol": 0.284, "LAK": 0.288}, "added_resistance_fOhm_m2": {"r²SCAN": 0.059, "PBEsol": 0.055, "LAK": 0.063}, "added_as_percent_of_the_clean": {"r²SCAN": 21, "PBEsol": 20, "LAK": 22}, "agreement": "All 3 methods with a value have it raise the resistance, by 20% to 22%.", "in_r²SCAN": {"guest's_neighbours_within_1.25_times_its_shortest_bonds_A": {"Ru": [2.63, 2.63, 2.63, 2.7, 2.7, 2.75, 2.75, 2.75, 2.75, 2.89, 2.89, 2.89, 2.89]}, "widening_over_the_clean_boundary_A": 0.03, "grains'_slide_from_the_start_A": 0.0, "largest_change_in_a_distance_under_3.5_A_from_the_start_A": 0.04, "guest's_Bader_charge_e": 0.85}, "notes_on_the_results": {"doubts": ["In r²SCAN and PBEsol and LAK this cell or the clean one lacks the second, refined self-consistent run, so their difference is less sure."]}}, {"guests_per_nm2": 7.6, "guests'_spacing_along_their_rows_and_between_those_A": [2.7, 4.9], "doubts": ["Some of these results are doubtful; see the notes after them."], "results": {"r²SCAN": {"specific_resistance_fOhm_m2": 0.444, "conductance_per_fOhm_m2": 0.9442, "perfect_crystal's_ballistic_conductance_per_fOhm_m2": 1.62, "percent_of_channels_reflected": 41.9, "program's_estimate_of_the_k_sum's_error_in_the_conductance_percent": 0.6}, "PBEsol": {"specific_resistance_fOhm_m2": 0.441, "conductance_per_fOhm_m2": 0.944, "perfect_crystal's_ballistic_conductance_per_fOhm_m2": 1.62, "percent_of_channels_reflected": 41.6, "program's_estimate_of_the_k_sum's_error_in_the_conductance_percent": 0.6}, "LAK": {"specific_resistance_fOhm_m2": 0.451, "conductance_per_fOhm_m2": 0.9388, "perfect_crystal's_ballistic_conductance_per_fOhm_m2": 1.63, "percent_of_channels_reflected": 42.3, "program's_estimate_of_the_k_sum's_error_in_the_conductance_percent": 0.6}}, "clean_boundary's_specific_resistance_fOhm_m2": {"r²SCAN": 0.284, "PBEsol": 0.284, "LAK": 0.288}, "added_resistance_fOhm_m2": {"r²SCAN": 0.159, "PBEsol": 0.157, "LAK": 0.163}, "added_as_percent_of_the_clean": {"r²SCAN": 56, "PBEsol": 55, "LAK": 57}, "agreement": "All 3 methods with a value have it raise the resistance, by 55% to 57%.", "in_r²SCAN": {"guest's_neighbours_within_1.25_times_its_shortest_bonds_A": {"Ru": [2.61, 2.63, 2.63, 2.78, 2.78, 2.78, 2.78, 2.91, 2.91, 2.91, 2.91], "Mo": [2.7, 2.7]}, "widening_over_the_clean_boundary_A": 0.09, "grains'_slide_from_the_start_A": 0.01, "largest_change_in_a_distance_under_3.5_A_from_the_start_A": 0.05, "guest's_Bader_charge_e": 0.71}, "notes_on_the_results": {"doubts": ["In r²SCAN and PBEsol and LAK this cell or the clean one lacks the second, refined self-consistent run, so their difference is less sure."]}}], "the_boundary": {"about": "In r²SCAN, for the clean boundary in the periodic bicrystal. A bond joins atoms within 3.24 Å. An atom is disturbed if its neighbours lie, as a root mean square, over a tenth of the shortest bond from their places in either grain.", "lattice_constants_A": [2.704, 2.704, 4.262], "energy_J_m2": 0.591, "excess_volume_A3_per_A2": 0.06, "repeat's_area_A2": 13.2, "the_boundary's_plane_is": "a mirror", "disturbed_atoms_per_nm2": 15.2, "net_bonds_missing_per_nm2": 0.0, "shortest_distances_A": {"bicrystal": {"Ru–Ru": 2.53}, "bulk": {"Ru–Ru": 2.64}}}, "structure_at_7.6_guests_per_nm2": {"guest's_place_among_the_atoms_between_counted_from_0": 9, "repeat_in_the_plane_A": [[2.7041, 0.0, 0.0], [-1.352, 4.8633, 0.0]], "lower_crystal": {"fills_the_heights_below_A": 5.165, "vectors_A": [[-2.7041, 0.0, 0.0], [-1.3521, -4.8633, 0.0], [1.352, 1.1277, 2.0524]], "atoms_A": [["Ru", -2.032, 5.607, 6.362], ["Ru", -0.68, 4.116, 8.072]]}, "atoms_between_A": [["Ru", 0.673, 2.99, 6.017], ["Ru", 2.025, 0.746, 6.365], ["Ru", -0.678, 4.119, 8.073], ["Ru", 0.674, 1.878, 8.411], ["Ru", 2.026, 0.389, 10.121], ["Ru", -0.678, 2.995, 10.468], ["Ru", 0.674, 1.498, 12.172], ["Ru", 0.675, 4.103, 12.539], ["Ru", 0.675, 0.386, 14.478], ["Mo", -0.677, 2.641, 14.478], ["Ru", 0.675, 4.103, 16.417], ["Ru", 0.675, 1.498, 16.784], ["Ru", -0.678, 2.995, 18.488], ["Ru", 2.027, 0.39, 18.835], ["Ru", 0.675, 1.878, 20.544], ["Ru", -0.678, 4.12, 20.883], ["Ru", 2.027, 0.747, 22.591], ["Ru", 0.675, 2.991, 22.939]], "upper_crystal": {"fills_the_heights_above_A": 23.792, "vectors_A": [[2.7041, 0.0, 0.0], [1.3521, 4.8633, 0.0], [-1.352, -1.1277, 2.0524]], "atoms_A": [["Ru", -0.677, 4.118, 20.884], ["Ru", -2.029, 5.61, 22.594]]}}, "run_times": ["r²SCAN relaxation between two leads, in our DFT code, 2 runs (30 atoms): 27 to 167 s each on 16 vCPUs (AMD EPYC, Intel Xeon Platinum 8488C).", "r²SCAN relaxation of a bicrystal and its third vector, in our DFT code, 2 runs (84 to 140 atoms): 287 to 349 s each on 32 vCPUs (AMD EPYC 9755, Intel Xeon).", "r²SCAN relaxation of a bicrystal and its third vector, in our DFT code, 2 runs (84 to 140 atoms): 11 to 19 s each on one H200.", "r²SCAN relaxation between two leads, in our DFT code, 2 runs (90 to 150 atoms): 203 to 523 s each on 32 vCPUs (AMD EPYC 9755).", "r²SCAN transmission in our DFT code, 2 runs (138 to 230 atoms): 147 to 305 s each on one H100.", "PBEsol transmission in our DFT code, 2 runs (138 to 230 atoms): 154 to 304 s each on one H100.", "LAK transmission in our DFT code, 2 runs (138 to 230 atoms): 181 to 394 s each on one H100.", "r²SCAN transmission in our DFT code, 2 runs (46 atoms): 617 to 2,078 s each on 16 vCPUs (Intel Xeon).", "PBEsol transmission in our DFT code, 2 runs (46 atoms): 540 to 1,013 s each on 16 vCPUs (AMD EPYC, Intel Xeon 6975P-C).", "LAK transmission in our DFT code, 2 runs (46 atoms): 641 to 2,658 s each on 16 vCPUs (Intel Xeon).", "r²SCAN relaxation of a bicrystal and its third vector, in our DFT code, 2 runs (28 atoms): 25 to 221 s each on 16 vCPUs (AMD EPYC, Intel Xeon)."]}